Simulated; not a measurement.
{"formula": "Tl2WF6", "space_group": "P2_1/c", "property": "relaxed structure and formation energy", "method": {"name": "r²SCAN+U (U = 3 eV on W)", "program": "dft", "known_error": "On oxides and halides with a U in our tests, it missed measured formation enthalpies by 0.03 eV per atom and volumes by 1% on average. Its competing phases and elements may have used any of our builds. Put on one zero, their energies agreed within 0.13 meV per atom in nine of ten, but about one magnetic run in fifty ended in another state."}, "notes": ["The values with spin–orbit coupling rest on a further run, with no atom moved and the spins started along c. All the others leave it out.", "The hull is built from a list of measured and predicted phases of these elements, in the same method. Most of those were relaxed by a learned potential and then loosely by DFT, which in a few left the potential's cell as it was.", "The energies of the metals with a U, and of O₂, F₂ and Cl₂, each have a shift that is fitted to measured formation enthalpies.", "In our tests on fluorides of Cr and Co, the method favoured the metal's higher valence by about 0.2 eV per metal atom, which bears on the energy above the hull.", "A label such as F1 counts that element's sites, in the structure's order.", "The formation energy is relative to hcp Tl, W's fitted energy and F₂'s fitted energy.", "Our list of phases has no other structure of this formula, so none was compared.", "The formation energy isn't corrected for spin–orbit coupling.", "The gap in r²SCAN+U may be too narrow, but a U on Mo or W can also open a gap in a crystal that is really a metal.", "The magnetic orders were compared without spin–orbit coupling, which is strong on W, and can change which is lowest.", "r²SCAN+U can choose the wrong magnetic order, or give one to a crystal that really has none."], "caution": "Some of these results are doubtful; see the notes after them.", "structure": {"cell": {"a": 6.219, "b": 7.797, "c": 7.965, "beta": 118.02}, "sites": [["Tl", "4e", 0.3186, 0.0622, 0.6883], ["W", "2a", 0, 0, 0], ["F", "4e", 0.1052, 0.0437, 0.2689], ["F", "4e", 0.1878, 0.7132, 0.5674], ["F", "4e", 0.3071, 0.1161, 0.0242]], "relaxed_in": "r²SCAN+U (U = 3 eV on W)", "before_relaxation": {"source": "a calculated one from the Alexandria database", "space_group": "P2_1/c", "cell": {"a": 6.582, "b": 8.042, "c": 8.001, "beta": 118.77}, "sites": [["Tl", "4e", 0.3192, 0.055, 0.6913], ["W", "2a", 0, 0, 0], ["F", "4e", 0.089, 0.0353, 0.2741], ["F", "4e", 0.1862, 0.7094, 0.57], ["F", "4e", 0.2974, 0.1224, 0.038]]}}, "values": {"formation_energy_eV_per_atom": -2.427, "energy_above_hull_meV_per_atom": 0, "band_gap_eV": 2.42, "gap_is_direct": false, "least_direct_gap_eV": 2.44, "density_g_per_cm3": 6.88, "volume_Å3_per_atom": 18.94, "magnetic_order": "ferromagnetic", "kind_of_order_is_decided_in_this_method": false, "net_moment_μB_per_formula_unit": 2.0, "band_gap_with_spin_orbit_eV": 2.4, "dimensions_of_bonding": 3, "is_polar": false, "nearest_neighbours_Å": {"W–F": 1.95, "Tl–F": 2.74}, "neighbours": {"Tl": "7 F at 2.74 to 3.00 Å [1 more F at 3.33 Å]", "W": "6 F (2 at 1.95, 2 at 1.96 and 2 at 2.04 Å) [WF₆ octahedron, angles 87 to 93°]", "F1": "1 W at 1.95 Å and 2 Tl at 2.93 and 2.96 Å", "F2": "1 W at 1.96 Å and 2 Tl at 2.87 and 3.00 Å", "F3": "1 W at 2.04 Å and 3 Tl (1 at 2.74, 1 at 2.75 and 1 at 2.81 Å)"}, "shortest_distances_of_other_pairs_Å": {"Tl–W": 3.8, "Tl–Tl": 3.8}, "lowest_mixture_of_other_formulas": [{"formula": "Tl3WF7", "space_group": "R3m", "share_of_atoms": 0.667, "formation_energy_eV_per_atom": -2.34, "structure_is_from": "Alexandria"}, {"formula": "TlWF6", "space_group": "R-3", "share_of_atoms": 0.323, "formation_energy_eV_per_atom": -2.643, "structure_is_from": "our own calculations"}, {"formula": "W", "share_of_atoms": 0.01}], "energy_above_that_mixture_meV_per_atom": -13}, "notes_on_the_results": {"notes": ["DFT reaches this structure both by itself and after a learned potential has taken the relaxation's first steps. No distortion of lower symmetry was looked for, except any that an order of spins or orbitals brings, so the crystal may be unstable against one.", "The lowest orders that were compared lie within 1 meV per magnetic atom of each other, so in this method the crystal would order only below about 10 K, if at all, unless other pairs of spins couple more strongly.", "Through its 7 F, Tl shares edges with 4 Tl and 2 W, and corners with 2 Tl and 3 W. Through its 6 F, W shares edges with 4 Tl, and corners with 6 Tl.", "The lowest calculated mixture of competing phases rests on the fitted energy of W, with which that metal's compounds are usually off by 0.1 eV for each of its atoms, and seldom by over 0.3. Alloys and other metal-rich compounds of W are left out in r²SCAN+U, and one of them might lower the mixture.", "The magnetic order is undecided, since the lowest states are too close to rank with confidence.", "The gap depends on the order: in r²SCAN+U and on the same k-points, another state, with opposed spins and no net moment, has a gap that is 0.06 eV wider.", "Occupations of the d shells' natural orbitals, out of 1 for each spin, with U = 3 eV on W: W, majority 0.99 × 2, 0.29, 0.26, 0.20 and minority 0.27, 0.25, 0.17, 0.13 × 2.", "The electrons with a U may settle in several states, and this is the lowest that a search found in this cell.", "The band gap is indirect, from the zone-boundary point k = (0.5, 0, 0) to Γ. Both edges of the gap belong to the majority spin. The least direct gap within one spin lies at the zone-boundary point k = (0.5, 0, 0). Here k is in the reciprocal axes of the conventional cell."]}, "run_times": {"relaxation_and_ground_state": ["The learned potential PET-MAD, first guess at the structure, which DFT may not use (18 atoms): 16 s on 4 vCPUs (AMD EPYC).", "r²SCAN+U single point, 6 runs (18 atoms, spin-polarised): from 10 s to 21 s (both of those: 20 k-points, light settings) on 4 vCPUs, summing to 1.7 min.", "r²SCAN+U search for the lowest filling of the orbitals, 3 runs (18 atoms, spin-polarised, light settings): from 19 s to 10 min (both of those: 8 k-points) on 4 vCPUs, summing to 11 min.", "r²SCAN+U relaxation, 3 runs (18 atoms, spin-polarised): from 14 s (24 k-points, 2 steps) to 1.8 min (36 k-points, 12 steps) on 4 vCPUs, summing to 2.7 min.", "r²SCAN+U relaxation (18 atoms, 120 k-points, spin-polarised, 2 steps): 24 s on 16 vCPUs (AMD EPYC).", "r²SCAN+U single point, 5 runs (18 atoms, light settings): from 8 s (24 k-points) to 33 s (32 k-points, spin-polarised) on 4 vCPUs, summing to 1.7 min.", "r²SCAN+U single point, 7 runs (spin-polarised, light settings): from 8 s (36 atoms, 16 k-points) to 18 s (36 atoms, 18 k-points) on 16 vCPUs, summing to 85 s.", "r²SCAN+U relaxation, 2 runs (spin-polarised, 2 steps): 63 s (18 atoms, 120 k-points) and 79 s (36 atoms, 60 k-points) on 16 vCPUs (Intel Xeon).", "r²SCAN+U single point with band energies, 4 runs (18 atoms, spin-polarised): from 23 s (20 k-points, bands at 17 k-points) to 1.7 min (120 k-points, bands at 90 k-points) on 4 vCPUs (Intel Xeon 6975P-C), summing to 3.7 min.", "r²SCAN+U+SOC single point with band energies (18 atoms, 20 k-points, bands at 17 k-points): 1.9 min on 16 vCPUs (AMD EPYC).", "Together these used 3.1 vCPU-hours."]}}